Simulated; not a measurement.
{"title": "On bare rutile SnO₂(110), one Sn atom takes 4 CF₃COO", "sort": "removal by an acid", "process": "A model of a step in thermal atomic layer etching. Materials and reagents are varied systematically, so this pair needn't be a known or workable etch.", "surface": "bare rutile SnO₂(110). The reacting atom is one of the top Sn atoms, chosen for its low coordination. It starts with 5 O as neighbours.", "notation": "Each energy is that of its equation's right side less the left, so it's negative where energy is released. What isn't in square brackets is a gas.", "series": [{"series": "On oxides, a metal atom takes 4 CF₃COO", "what_changes": "the surface", "here": "bare rutile SnO₂(110)"}, {"series": "On the (110) face of a rutile dioxide, a metal atom takes 4 CF₃COO", "what_changes": "the compound", "here": "SnO₂"}, {"series": "On bare rutile SnO₂(110), one Sn atom takes 4 of an anionic ligand", "what_changes": "the ligand", "here": "CF₃COO"}, {"series": "On bare rutile SnO₂(110), one Sn atom takes one CF₃COO after another", "what_changes": "their number", "here": 4}, {"series": "On oxides, a metal atom takes as many CF₃COO as its valence", "what_changes": "the surface", "here": "bare rutile SnO₂(110)"}], "method": {"slab": "The slab was cut from the bulk crystal, with 4 trilayers, of which the lowest 2 are held. Its back is bare and relaxed. For this record DFT relaxed all but the 72 held atoms of the slab's 144 (Sn₄₈O₉₆), in a periodic cell of 11.71 by 11.71 Å at 70° (1.29 nm²) that is 32.5 Å high.", "dft": "Plane-wave PAW DFT in our DFT code, with a cutoff of 570 eV (around which the plane waves fade out), the Γ point alone, Gaussian smearing of 0.02 eV and a dipole correction. Each gas is one molecule in a box, at the same cutoff. Structures were converged on r²SCAN+rVV10's own forces, to 0.03 eV/Å unless a doubt says otherwise, by our optimiser, in which a learned potential only chooses the next point. Each energy is then a single point with a search for lower electronic states, magnetic ones included. The values in HSE06-D3(BJ), rev-vdW-DF2, RPBE and ωB97M-V are such single points on r²SCAN+rVV10's structures, and not those methods' own minima or saddles. RPBE has no dispersion term, so can put a state that dispersion binds, as it does a large adsorbed molecule, far too high.", "search": "Each changed surface was searched with the potential PET-MAD-S 1.6, learned from r²SCAN without spin, with D3(BJ) added, in 480 to 672 relaxations from random starts, short hot dynamics, ligands placed anew, hops of anions and hops of protons. Only forms in which every ligand is whole and bonded to the reacting atom, and no other metal atom has moved by over 1.6 Å, were counted. Those counts include a deeper search, from new starts and with more moves of anions, for the surface with 3 CF₃COO on its Sn atom and 3 H on its O atoms, the surface with 4 CF₃COO on its Sn atom and 4 H on its O atoms and the surface without its Sn atom and with 4 H in its place. More starts were then made from these states' forms and their relatives' (with other ligands, or more or fewer, on this slab or a like one), and most were first relaxed and ranked with a second learned potential. Such a start led DFT to the given form of [the surface with 3 CF₃COO on its Sn atom and 3 H on its O atoms] and [the surface with 4 CF₃COO on its Sn atom and 4 H on its O atoms]. This record's counts and times leave out that ranking, and the starts that weren't kept. Molecules' shapes and spins were searched with the learned potential OrbMol-v2. DFT relaxed the lowest one or few of each, and its own lowest is given. A lower form may exist.", "crystal": "The bulk crystal is SnO₂ in the space group P4_2/mnm, relaxed in r²SCAN+rVV10, with a 4×4×6 mesh of k-points."}, "known_errors": ["This sort missed our check against whether acetylacetone etches oxide powders continuously, a little or not at all, which tests only an order. Over 9 cases, the energy of an atom's whole removal from one flat face in r²SCAN+rVV10 put 7 of 20 like pairs (35%) in the measured order, where the mark was 75% and chance gives 50%. So these energies alone don't tell which oxides an acid etches. No other acid was tested. Split afterwards, 4 of 6 pairs of one valence were right, but only 3 of the other 14. The likely reason is that these energies lack the entropy of the gas that is used up, and so favour a metal that takes more ligands.", "A search with twice the effort and another seed led DFT to a form of one of the changed surfaces over 0.1 eV lower in 11 of 46 repeated cases (by up to 1.33 eV). Those repeats were made without any deeper search. On halides, slabs with 1.5 to 2.1 times the atoms changed 12 cases' energies by 0.076 eV on average (2.1% of their mean size), and by at most 0.22. VASP, on the same structures and where it found the same total moments, changed 26 cases' energies by 0.035 eV on average (1.3% of their mean size), and by at most 0.18. A finer k-mesh changed 24 cases' energies by 0.007 eV on average (0.2% of their mean size), and by at most 0.08.", "With two or more ligands on the atom, one search alone can miss a far lower form. ", "Molecules and crystals passed our check of the changes between like cases, against measured or tabulated enthalpies, which include the vibrations that these energies lack. r²SCAN+rVV10's mean errors, with their shares of the enthalpies' mean size, were 0.17 eV (5%) for 19 sublimations of halides, 0.10 eV (9%) for 13 gaseous dimers and adducts, 0.31 eV (33%) for 9 gas reactions that each exchange two to four F for Cl (half of it from InF₃ alone) and 0.33 eV (35%) for 4 reactions that form gaseous acetylacetonates. In the first two groups its values mostly lie above the enthalpies. On r²SCAN+rVV10's structures the four shares were 4, 8, 50 and 52% in HSE06-D3(BJ); 11, 10, 39 and 46% in rev-vdW-DF2; 43, 42, 41 and 53% in RPBE; 4, 5, 35 and 24% in ωB97M-V.", "Energies are electronic ones, extrapolated to no smearing, with no zero-point, thermal or entropy terms and no spin–orbit coupling. They hold for this slab and coverage, and the slab's size wasn't varied for this case.", "These are differences between minima. No barrier was calculated, nor any decomposition of the ligands, and each gas is the one written molecule, though some would condense or form larger ones."], "doubts": ["Binding on this face changes with the number of layers. On the bare slab, split water is bound about 0.1 eV (6%) more weakly than with five or six.", "Some of these results are doubtful; see the notes after them."], "values": [{"quantity": "energy to take up the last ligand from its acid", "definition": "[the surface with 3 CF₃COO on its Sn atom and 3 H on its O atoms] + CF₃COOH → [the surface with 4 CF₃COO on its Sn atom and 4 H on its O atoms]", "eV": {"r²SCAN+rVV10": -0.53, "HSE06-D3(BJ)": -0.33, "rev-vdW-DF2": -0.13, "RPBE": 0.49, "ωB97M-V": -0.49}, "agreement": "The 4 methods with dispersion agree on the sign, and span 0.40 eV, or 75% of r²SCAN+rVV10's value. RPBE, without dispersion, has the opposite sign to r²SCAN+rVV10."}, {"quantity": "energy for the atom to leave with its ligands", "definition": "[the surface with 4 CF₃COO on its Sn atom and 4 H on its O atoms] → [the surface without its Sn atom and with 4 H in its place] + Sn(CF₃COO)₄", "eV": {"r²SCAN+rVV10": 4.29, "HSE06-D3(BJ)": 4.16, "rev-vdW-DF2": 3.23, "RPBE": 0.43, "ωB97M-V": 4.56}, "agreement": "The 4 methods with dispersion agree on the sign, and span 1.33 eV, or 31% of r²SCAN+rVV10's value. RPBE, without dispersion, has the same sign as r²SCAN+rVV10."}, {"quantity": "energy of the whole removal from this site", "definition": "[the starting surface] + 4 CF₃COOH → [the surface without its Sn atom and with 4 H in its place] + Sn(CF₃COO)₄", "eV": {"r²SCAN+rVV10": -1.97, "HSE06-D3(BJ)": -1.33, "rev-vdW-DF2": -1.61, "RPBE": -0.99, "ωB97M-V": -1.73}, "agreement": "The 4 methods with dispersion agree on the sign, and span 0.64 eV, or 32% of r²SCAN+rVV10's value. RPBE, without dispersion, has the same sign as r²SCAN+rVV10."}, {"quantity": "energy of the whole removal from the bulk crystal", "definition": "[one Sn atom's share of the bulk crystal] + 4 CF₃COOH → Sn(CF₃COO)₄ + 2 H₂O", "eV": {"r²SCAN+rVV10": 0.53, "HSE06-D3(BJ)": 0.94, "rev-vdW-DF2": 0.42, "RPBE": 0.18, "ωB97M-V": 0.8}, "agreement": "The 4 methods with dispersion agree on the sign, and span 0.52 eV, or 98% of r²SCAN+rVV10's value. RPBE, without dispersion, has the same sign as r²SCAN+rVV10."}], "notes": ["In the search for the surface with 3 CF₃COO on its Sn atom and 3 H on its O atoms, the learned potential met a form 1.28 eV below the given one, in which a ligand was no longer bonded to the reacting atom, and which DFT didn't calculate. That form was passed over, so the state may be metastable.", "With 3 CF₃COO, 1 proton lies under the surface, and no way there was calculated. So that state's energy isn't that of binding on top.", "With 3 CF₃COO, 1 of the surface's own O has changed site. That state's energy includes this, on which the methods can differ much.", "In the search for the surface with 4 CF₃COO on its Sn atom and 4 H on its O atoms, the learned potential met a form 3.51 eV below the given one, in which a ligand was no longer bonded to the reacting atom, and which DFT didn't calculate. That form was passed over, so the state may be metastable.", "With 4 CF₃COO, the Sn atom has moved 5.0 Å from its site, and is already partly removed."], "states": {"about": "All of these are r²SCAN+rVV10's, unless a key names another method. An atom's number is its place in the cell, and a bonded neighbour is any atom within about 1.3 times the sum of the covalent radii. A slab's gap and edges are those of the whole thin slab at its k-points, surface states and underside included, so they aren't the material's own. Where a molecule has no bound empty level, its LUMO is a state of its box. The dipole is the whole cell's, and is positive where its positive end is on top. Numbers differ from state to state. Positions are those of the reacting atom, its ligands and their bonded neighbours, or of the atoms around a vacancy, with the vacuum along +z.", "each": [{"state": "the starting surface", "formula": "Sn₄₈O₉₆", "bonded_neighbours_Å": {"Sn116": "O104 1.98, O127 2.05, O128 2.05, O134 2.05, O133 2.05"}, "bonds_that_tie_it_to_the_surface_Å": {"Sn116": [1.98, 2.05, 2.05, 2.05, 2.05]}, "bader_charges_e": {"Sn116": 2.53}, "gap_eV": {"r²SCAN+rVV10": 1.44, "HSE06-D3(BJ)": 2.43}, "band_edges_from_the_vacuum_eV": {"r²SCAN+rVV10": {"highest_filled": -7.84, "lowest_empty": -6.4}, "HSE06-D3(BJ)": {"highest_filled": -8.65, "lowest_empty": -6.22}}, "dipole_e_Å": -0.02}, {"state": "the surface with 3 CF₃COO on its Sn atom and 3 H on its O atoms", "formula": "Sn₄₈C₆H₃O₁₀₂F₉", "other_starts_relaxed_by_dft_lie_higher_by_eV": [0.2, 0.27, 0.27, 0.52], "bonded_neighbours_Å": {"Sn116": "O133 2.12, O127 2.12, O134 2.12, O128 2.16, O168 2.16, O154 2.17, O161 2.43", "H145": "O104 0.98", "H146": "O140 0.97", "H147": "O144 0.99"}, "bonds_that_tie_it_to_the_surface_Å": {"Sn116": [2.12, 2.12, 2.12, 2.16]}, "ligands'_bonds_to_metal_atoms_Å": ["CF₃COO: O148–Sn115 2.13, O154–Sn116 2.17", "CF₃COO: O155–Sn121 2.22, O155–Sn122 2.26, O161–Sn116 2.43", "CF₃COO: O162–Sn117 2.13, O168–Sn116 2.16"], "rise_from_its_starting_place_Å": 1.15, "bader_charges_e": {"Sn116": 2.59, "O148": -1.25, "O154": -1.22, "O155": -1.28, "O161": -1.2, "O162": -1.24, "O168": -1.21, "sum over the ligands": -2.06}, "gap_eV": {"r²SCAN+rVV10": 1.53, "HSE06-D3(BJ)": 2.55}, "dipole_e_Å": -0.04}, {"state": "the surface with 4 CF₃COO on its Sn atom and 4 H on its O atoms", "formula": "Sn₄₈C₈H₄O₁₀₄F₁₂", "other_starts_relaxed_by_dft_lie_higher_by_eV": [0.2, 0.21, 0.23], "bonded_neighbours_Å": {"Sn116": "O141 2.05, O169 2.13, O140 2.14, O162 2.16, O170 2.18, O149 2.24, O156 2.27, C157 2.54", "H145": "O139 0.97", "H146": "O128 0.99", "H147": "O127 0.97", "H148": "O134 1.00"}, "bonds_that_tie_it_to_the_surface_Å": {"Sn116": [2.05, 2.14]}, "ligands'_bonds_to_metal_atoms_Å": ["CF₃COO: O149–Sn116 2.24, O155–Sn117 2.11", "CF₃COO: O156–Sn116 2.27, C157–Sn116 2.54, O162–Sn116 2.16", "CF₃COO: O163–Sn119 2.13, O169–Sn116 2.13", "CF₃COO: O170–Sn116 2.18, O176–Sn120 2.19"], "rise_from_its_starting_place_Å": 3.09, "bader_charges_e": {"Sn116": 2.59, "O149": -1.21, "O155": -1.27, "O156": -1.17, "O162": -1.19, "O163": -1.27, "O169": -1.25, "O170": -1.2, "O176": -1.27, "sum over the ligands": -2.78}, "gap_eV": {"r²SCAN+rVV10": 1.54, "HSE06-D3(BJ)": 2.53}, "band_edges_from_the_vacuum_eV": {"r²SCAN+rVV10": {"highest_filled": -7.33, "lowest_empty": -5.8}, "HSE06-D3(BJ)": {"highest_filled": -8.16, "lowest_empty": -5.63}}, "dipole_e_Å": 0.36}, {"state": "CF₃COOH", "formula": "C₂HO₂F₃", "bonded_neighbours_Å": {"H1": "O2 0.97"}, "bader_charges_e": {"H1": 0.61, "O8": -1.18}}, {"state": "the surface without its Sn atom and with 4 H in its place", "formula": "Sn₄₇H₄O₉₆", "other_starts_relaxed_by_dft_lie_higher_by_eV": [0.1, 0.11, 0.22], "bonded_neighbours_Å": {"H144": "O143 0.96", "H145": "O104 0.98", "H146": "O126 0.97", "H147": "O139 0.97", "O104": "H145 0.98, Sn86 2.09, Sn85 2.10", "O133": "Sn116 1.96, Sn121 1.98", "O132": "Sn115 1.95, Sn120 2.00", "O126": "H146 0.97, Sn115 2.05, Sn123 2.11", "O127": "Sn116 1.94, Sn124 1.98"}, "gap_eV": {"r²SCAN+rVV10": 1.37, "HSE06-D3(BJ)": 2.39}, "dipole_e_Å": 0.41}, {"state": "Sn(CF₃COO)₄", "formula": "SnC₈O₈F₁₂", "other_starts_relaxed_by_dft_lie_higher_by_eV": [0.0], "bonded_neighbours_Å": {"Sn1": "8 O at 2.17 to 2.24, C10 2.54, C17 2.54, C24 2.54, C3 2.54"}, "bader_charges_e": {"Sn1": 2.53, "O2": -1.18, "O8": -1.19, "O9": -1.19, "O15": -1.18, "O16": -1.19, "O22": -1.18, "O23": -1.18, "O29": -1.19}, "homo_lumo_gap_eV": {"r²SCAN+rVV10": 5.42, "HSE06-D3(BJ)": 6.62}}, {"state": "H₂O", "formula": "H₂O", "bonded_neighbours_Å": {"H1": "O2 0.96"}, "bader_charges_e": {"H1": 0.57, "O2": -1.14}}]}, "notes_on_the_results": {"doubts": ["In the surface with 4 CF₃COO on its Sn atom and 4 H on its O atoms the ligands come within 3.0 Å of their periodic images, so its energy is that of a crowded layer."]}, "run_times": ["r²SCAN+rVV10 relaxation in our DFT code, with the learned potential PET-MAD choosing the steps, 17 runs (144 to 176 atoms): 51 to 281 s each on 16 vCPUs (AMD EPYC, AMD EPYC 9755, AMD EPYC 9R45, Intel Xeon).", "r²SCAN+rVV10 single point in our DFT code, with a search for lower electronic states, 17 runs (144 to 176 atoms): 75 to 316 s each on 16 vCPUs (AMD EPYC, AMD EPYC 9755, Intel Xeon, Intel Xeon 6975P-C).", "search for low forms with the learned potential PET-MAD and D3(BJ), 11 runs (147 to 176 atoms): 1,850 to 6,029 s each on 16 vCPUs (AMD EPYC, Intel Xeon).", "search for low forms with the learned potential PET-MAD and D3(BJ) (144 atoms): 1,638 s on 32 vCPUs (Intel Xeon).", "rev-vdW-DF2 single point in our DFT code, with a search for lower electronic states, 5 runs (144 to 176 atoms): 55 to 243 s each on 16 vCPUs (AMD EPYC, AMD EPYC 9755, Intel Xeon Platinum 8488C).", "RPBE single point in our DFT code, with a search for lower electronic states, 5 runs (144 to 176 atoms): 52 to 128 s each on 16 vCPUs (AMD EPYC, AMD EPYC 9755, Intel Xeon).", "HSE06-D3(BJ) single point in our DFT code, with a search for lower electronic states, 2 runs (144 to 147 atoms): 14 to 17 s each on one H200.", "ωB97M-V single point in our DFT code, with a search for lower electronic states (144 atoms): 31 s on one H200.", "HSE06-D3(BJ) single point in our DFT code, with a search for lower electronic states, 2 runs (168 to 176 atoms): 20 s each on one H100.", "ωB97M-V single point in our DFT code, with a search for lower electronic states, 2 runs (168 to 176 atoms): 47 to 54 s each on one H100.", "search for a molecule's low forms with the learned potential OrbMol-v2, 3 runs (3 to 29 atoms): 8 to 210 s each on 8 vCPUs (AMD EPYC).", "r²SCAN+rVV10 relaxation of a molecule in our DFT code, with the learned potential OrbMol-v2 choosing the steps, 4 runs (3 to 29 atoms): 14 to 206 s each on 16 vCPUs (AMD EPYC, Intel Xeon).", "r²SCAN+rVV10 single point of a molecule in our DFT code, with a search for lower electronic states, 2 runs (3 to 8 atoms): 32 to 38 s each on 8 vCPUs (AMD EPYC).", "rev-vdW-DF2 single point of a molecule in our DFT code, with a search for lower electronic states, 2 runs (3 to 8 atoms): 18 to 27 s each on 8 vCPUs (AMD EPYC).", "RPBE single point of a molecule in our DFT code, with a search for lower electronic states, 2 runs (3 to 8 atoms): 11 to 14 s each on 8 vCPUs (AMD EPYC).", "HSE06-D3(BJ) single point of a molecule in our DFT code, with a search for lower electronic states (8 atoms): 15 s on one H200.", "ωB97M-V single point of a molecule in our DFT code, with a search for lower electronic states (8 atoms): 19 s on one H200.", "r²SCAN+rVV10 single point of a molecule in our DFT code, with a search for lower electronic states, 2 runs (29 atoms): 147 to 184 s each on 16 vCPUs (Intel Xeon).", "rev-vdW-DF2 single point of a molecule in our DFT code, with a search for lower electronic states (29 atoms): 63 s on 16 vCPUs (AMD EPYC).", "RPBE single point of a molecule in our DFT code, with a search for lower electronic states (29 atoms): 64 s on 16 vCPUs (Intel Xeon).", "HSE06-D3(BJ) single point of a molecule in our DFT code, with a search for lower electronic states (29 atoms): 161 s on 16 vCPUs (AMD EPYC).", "ωB97M-V single point of a molecule in our DFT code, with a search for lower electronic states (29 atoms): 288 s on 16 vCPUs (AMD EPYC).", "HSE06-D3(BJ) single point in our DFT code, with a search for lower electronic states (147 atoms): 492 s on 16 vCPUs (AMD EPYC).", "ωB97M-V single point in our DFT code, with a search for lower electronic states (147 atoms): 3,228 s on 16 vCPUs (AMD EPYC 9755).", "HSE06-D3(BJ) single point of a molecule in our DFT code, with a search for lower electronic states (3 atoms): 20 s on 8 vCPUs (AMD EPYC).", "ωB97M-V single point of a molecule in our DFT code, with a search for lower electronic states (3 atoms): 66 s on 8 vCPUs (AMD EPYC).", "r²SCAN+rVV10 single point of the bulk crystal in our DFT code, with a search for lower electronic states (6 atoms): 5 s on 16 vCPUs (Intel Xeon).", "rev-vdW-DF2 single point of the bulk crystal in our DFT code, with a search for lower electronic states (6 atoms): 6 s on 16 vCPUs (AMD EPYC).", "RPBE single point of the bulk crystal in our DFT code, with a search for lower electronic states (6 atoms): 6 s on 16 vCPUs (AMD EPYC).", "HSE06-D3(BJ) single point of the bulk crystal in our DFT code, with a search for lower electronic states (6 atoms): 55 s on 16 vCPUs (Intel Xeon).", "ωB97M-V single point of the bulk crystal in our DFT code, with a search for lower electronic states (6 atoms): 87 s on 16 vCPUs (AMD EPYC)."]}